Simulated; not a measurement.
{"formula": "Sr2AlGe3", "space_group": "Pnma", "property": "relaxed structure and formation energy", "method": {"name": "r²SCAN", "program": "dft", "known_error": "On alloys and other crystals with few anions or none in our tests, it missed measured formation enthalpies by 0.05 eV per atom and volumes by 1.5% on average. Its competing phases and elements may have used any of our builds. Put on one zero, their energies agreed within 0.13 meV per atom in nine of ten, but about one magnetic run in fifty ended in another state."}, "notes": ["A learned potential took the relaxation's first steps, and DFT finished it. No distortion of lower symmetry was looked for, except any that an order of spins or orbitals brings, so the crystal may be unstable against one.", "The hull is built from a list of measured and predicted phases of these elements, in the same method. Most of those were relaxed by a learned potential and then loosely by DFT, which in a few left the potential's cell as it was.", "The states at the Fermi level are averaged over about 0.1 eV.", "A label such as Sr1 counts that element's sites, in the structure's order.", "The formation energy is relative to fcc Sr (ferromagnetic in r²SCAN, unlike the real metal; the moments lower that metal by about 8 meV per Sr atom), fcc Al and diamond Ge.", "Our list of phases has no other structure of this formula, so none was compared."], "values": {"formation_energy_eV_per_atom": -0.582, "energy_above_hull_meV_per_atom": 6, "cohesive_energy_eV_per_atom": 3.72, "band_gap_eV": 0.0, "states_at_fermi_level_per_eV_per_atom": 0.21, "unenhanced_sommerfeld_coefficient_mJ_per_K2_per_mol_of_atoms": 0.5, "density_g_per_cm3": 4.53, "volume_Å3_per_atom": 25.66, "magnetic_order": "none", "dimensions_of_bonding": 3, "is_polar": false, "nearest_neighbours_Å": {"Ge–Ge": 2.49, "Al–Ge": 2.58, "Sr–Ge": 3.12}, "neighbours": {"Sr1": "7 Ge at 3.22 to 3.47 Å and 3 Al (1 at 3.47 and 2 at 3.49 Å) [1 more Ge at 4.07 Å]", "Sr2": "9 Ge at 3.12 to 3.37 Å and 2 Al at 3.65 Å", "Al": "4 Ge (1 at 2.58, 2 at 2.62 and 1 at 2.66 Å), 2 Al at 3.29 Å and 5 Sr (1 at 3.47, 2 at 3.49 and 2 at 3.65 Å)", "Ge1": "2 Ge at 2.49 and 2.51 Å, 1 Al at 2.66 Å and 6 Sr (2 at 3.24, 2 at 3.37 and 2 at 3.47 Å)", "Ge2": "3 Al (1 at 2.58 and 2 at 2.62 Å) and 4 Sr (1 at 3.12, 2 at 3.22 and 1 at 3.35 Å)", "Ge3": "2 Ge at 2.49 and 2.51 Å (119° apart) and 6 Sr (2 at 3.25, 2 at 3.26 and 2 at 3.29 Å)"}, "shortest_distances_of_other_pairs_Å": {"Sr–Sr": 3.95}, "lowest_mixture_of_other_formulas": [{"formula": "Sr3Al2Ge4", "space_group": "C2/m", "share_of_atoms": 0.75, "formation_energy_eV_per_atom": -0.593, "structure_is_from": "the Materials Project"}, {"formula": "SrGe2", "space_group": "P-3m1", "share_of_atoms": 0.25, "formation_energy_eV_per_atom": -0.572, "structure_is_from": "the Materials Project"}], "energy_above_that_mixture_meV_per_atom": 6}, "structure": {"cell": {"a": 7.22, "b": 4.427, "c": 19.268}, "sites": [["Sr", "4c", 0.1637, 0.25, 0.0784], ["Sr", "4c", 0.2158, 0.25, 0.3038], ["Al", "4c", 0.4654, 0.25, 0.9382], ["Ge", "4c", 0.1111, 0.25, 0.6889], ["Ge", "4c", 0.2145, 0.25, 0.4657], ["Ge", "4c", 0.4554, 0.25, 0.6947]], "relaxed_in": "r²SCAN", "before_relaxation": {"source": "a calculated one from the Alexandria database", "space_group": "Pnma", "cell": {"a": 7.22, "b": 4.483, "c": 19.332}, "sites": [["Sr", "4c", 0.1681, 0.25, 0.0783], ["Sr", "4c", 0.2088, 0.25, 0.3024], ["Al", "4c", 0.464, 0.25, 0.9371], ["Ge", "4c", 0.1153, 0.25, 0.6889], ["Ge", "4c", 0.2131, 0.25, 0.4651], ["Ge", "4c", 0.4645, 0.25, 0.6921]]}}, "notes_on_the_results": {"notes": ["The relaxed crystal is itself among the listed phases, one from Alexandria.", "No moments survive from a start with parallel spins."]}, "run_times": {"relaxation_and_ground_state": ["The learned potential PET-MAD, first guess at the structure, which DFT may not use (24 atoms): 17 s on 4 vCPUs (AMD EPYC).", "r²SCAN single point, 3 runs (24 atoms): from 44 s (56 k-points, light settings) to 52 s (56 k-points, spin-polarised, light settings) on 4 vCPUs (Intel Xeon), summing to 2.4 min.", "r²SCAN single point (24 atoms, 144 k-points): 14 s on 16 vCPUs (AMD EPYC).", "r²SCAN relaxation (24 atoms, 60 k-points, 6 steps): 1.8 min on 4 vCPUs (Intel Xeon 6975P-C).", "r²SCAN single point with band energies (24 atoms, 80 k-points, bands at 108 k-points): 61 s on 16 vCPUs (Intel Xeon).", "Together these used 38 vCPU-minutes."]}}